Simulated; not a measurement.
{"material": "amorphous SiO₂/largely crystalline HfO₂ with an oxide layer of 75% Nb and 25% Ba", "family": "dipole layers between amorphous silica and largely crystalline hafnia", "design": {"dopant": "Nb", "codopant": "Ba", "share": 25}, "added_cations_1e14_per_cm2": {"Ba": 1.81, "Nb": 5.44}, "method": "Learned potentials made this structure. NEP89 quenched the two films, and PET-MAD relaxed them, and then, with every mass set to 25 u, melted the middle of the stack at 5000 K, held it at 3200 K for 4.5 ps, cooled it to 1400 K in 9 ps and then to 100 K, and relaxed it. r²SCAN at 500 eV (PAW, Γ point, dipole correction) then relaxed it for up to 12 steps, towards 0.12 eV/Å. Atoms tagged 0 stayed where the potentials put them, and those tagged 2 moved as one body. The undoped stacks' and crystalline oxides' values were calculated beforehand in the DFT code, with the same PAW files. A threshold shift is the vacuum step of a blank, which is the same stack with a layer of HfO₂, less this stack's.", "check_against_measurements": "This method missed its check: for six elements, differences between mean shifts were 0.32 V off, where 0.25 was allowed and predicting no change gives 0.44. That supports a large change's direction, and not its size. The other quantities are unchecked. No measured shift was compared for Ba. No measured shift was compared for Nb.", "limits": "There is no silicon channel, gate metal or fixed charge, and the layer was put at the interface by hand. The potentials have no explicit long-range electrostatics. PET-MAD's energies favour large dipoles more than r²SCAN's do, so it probably exaggerates differences between layers. The slab's free faces can set its gap. The melt's height is fixed by an assumed volume for each oxide, which the added thickness mostly repeats.", "note": "This is one small glass. Its step scatters from glass to glass by 0.6 to 1.2 V, depending on the layer, so only the mean of many is a prediction. A state's shares are as the DFT code divides it among the atoms, and another division would give other shares.", "zero_of_the_shifts": "The blank only adds HfO₂ to HfO₂, which should shift nothing, yet its vacuum step lies 0.26 ± 0.05 V from that of the stack with no layer, for an unknown cause. So the zero of these shifts is unsure by about that much, and those from the blank were mostly more negative than the measured ones.", "threshold_shift_of_all_cells_V": {"mean": -0.672, "standard_error": 0.066, "cells": 127, "mean_from_the_stack_with_no_layer": -0.406}, "r2SCAN": {"vacuum_step_hafnia_less_silica_eV": -0.916, "slab_gap_eV": 3.162, "highest_filled_state_shares": {"Si": 0.0, "O": 0.95, "Hf": 0.04, "Nb": 0.0, "Ba": 0.0}, "lowest_empty_state_shares": {"Si": 0.01, "O": 0.31, "Hf": 0.01, "Nb": 0.67, "Ba": 0.0}, "threshold_shift_V": -1.105, "largest_force_left_eV_per_angstrom": 0.078, "dopants": {"Ba": {"effective_coordination_number": 5.33, "oxygen_bond_angstrom": 2.648, "share_of_its_oxygens_on_Si": 0.1, "share_of_its_oxygens_on_Hf": 0.5}, "Nb": {"effective_coordination_number": 4.25, "oxygen_bond_angstrom": 1.892, "share_of_its_oxygens_on_Si": 0.17, "share_of_its_oxygens_on_Hf": 0.43}}, "Si_O_Si_bridges": 46, "oxygens_on_one_Si": 4, "O_O_bonds": 0}, "structure_from_the_learned_potentials": {"cell_angstrom": [10.5, 10.5, 30.0], "elements": "Si O O Si O O Si O O O O O O O O O O O Si Si O Si O O O O Si Si O O Si O O Si Si O Si O Si Si O O O O Si Si O O O O O O O Si Si O O O Si Si Si O O Si O O O Si O O O Si O Hf Hf O Hf O O O Hf O O Hf O O O O O O Hf Hf Hf O O O O Hf O Hf Hf O O Hf Hf O O Hf O Hf Hf O Hf O Hf O Hf O O O O O Hf O O Hf O O O Hf O O O O O O O O O O O Hf O Hf O Nb O Ba O O O O O O O Nb O O O Nb Nb O O Nb O Nb O O Ba", "tags": "1101100101110010011011110110010001000101000001111001001000110110100010101112221221122122211212112222111212211222211211112211221211212112212211121111111111111111111111111", "positions_angstrom": [[4.327, 9.756, 11.628], [3.493, 6.713, 9.898], [6.627, 9.704, 5.54], [9.937, 0.757, 11.386], [7.441, 6.064, 12.613], [6.718, 4.893, 7.734], [4.509, 2.993, 8.447], [5.894, 2.903, 9.276], [7.6, 8.615, 7.832], [0.688, 0.827, 12.466], [5.217, 5.699, 11.913], [7.457, 9.563, 10.267], [5.556, 5.339, 5.396], [1.045, 4.351, 6.057], [4.301, 9.858, 10.013], [8.348, 3.036, 8.397], [1.243, 9.675, 5.671], [7.368, 4.693, 10.365], [0.636, 5.306, 12.033], [0.204, 8.68, 6.447], [3.562, 8.351, 11.956], [7.475, 9.727, 11.879], [2.426, 2.547, 13.393], [1.36, 8.07, 10.382], [4.457, 6.346, 7.516], [10.239, 10.054, 10.361], [2.611, 7.322, 11.102], [7.862, 9.688, 6.617], [9.864, 2.401, 6.36], [0.595, 4.538, 10.586], [4.021, 10.445, 8.556], [7.293, 3.114, 5.949], [2.915, 6.08, 5.423], [0.756, 3.026, 10.024], [3.371, 5.82, 8.579], [4.822, 3.277, 6.867], [7.117, 3.914, 8.977], [8.486, 0.5, 12.123], [1.555, 5.878, 6.313], [6.635, 5.906, 11.148], [3.652, 4.265, 8.996], [3.831, 10.454, 5.436], [1.917, 5.953, 7.894], [3.85, 1.557, 8.646], [6.113, 4.17, 6.395], [2.173, 1.529, 12.18], [6.712, 7.141, 10.096], [9.985, 6.487, 12.055], [5.862, 9.841, 12.246], [1.891, 1.73, 6.289], [5.171, 9.845, 7.575], [2.039, 2.269, 10.732], [8.015, 0.734, 7.105], [0.844, 2.901, 6.794], [8.769, 6.973, 12.972], [9.223, 9.119, 5.939], [2.683, 10.059, 7.721], [0.941, 3.118, 8.407], [0.074, 8.661, 9.624], [7.727, 8.23, 9.398], [2.395, 0.167, 6.234], [2.037, 6.164, 12.073], [8.233, 8.485, 12.664], [8.362, 2.306, 6.926], [3.425, 0.474, 12.222], [4.749, 7.971, 5.517], [0.517, 7.113, 6.056], [4.431, 6.442, 5.902], [9.244, 7.714, 9.688], [0.293, 8.938, 8.054], [9.972, 2.135, 10.525], [5.069, 9.499, 5.976], [10.367, 7.403, 20.914], [6.482, 2.165, 20.422], [9.159, 0.378, 19.212], [3.733, 9.121, 22.784], [4.851, 7.372, 23.073], [6.216, 0.37, 24.545], [9.591, 2.49, 15.031], [3.732, 5.626, 22.784], [4.848, 0.371, 23.07], [7.641, 7.371, 20.76], [3.946, 10.446, 16.988], [7.514, 9.115, 24.174], [3.733, 2.123, 22.782], [10.359, 5.642, 18.974], [8.984, 5.618, 22.785], [6.26, 2.115, 22.587], [8.658, 0.365, 24.596], [5.137, 3.806, 20.91], [9.07, 7.386, 19.272], [2.266, 9.12, 24.178], [1.225, 5.612, 20.43], [3.409, 3.873, 24.597], [3.898, 4.095, 17.078], [6.171, 9.047, 15.58], [8.658, 3.864, 24.594], [4.848, 3.874, 23.07], [8.663, 7.367, 24.602], [7.511, 2.115, 24.171], [3.806, 0.428, 19.233], [3.89, 5.825, 14.778], [2.391, 3.933, 20.504], [2.263, 2.122, 24.173], [3.849, 7.292, 19.298], [0.967, 3.872, 24.546], [8.985, 9.115, 22.784], [1.3, 9.113, 20.486], [4.116, 7.326, 17.084], [10.102, 7.367, 23.076], [10.098, 3.867, 23.071], [1.014, 9.11, 22.593], [7.513, 5.616, 24.174], [10.38, 0.35, 20.904], [6.606, 9.15, 20.515], [3.415, 7.374, 24.604], [1.273, 2.15, 20.439], [2.571, 5.738, 18.598], [8.836, 4.193, 16.933], [1.529, 4.325, 15.818], [6.262, 9.113, 22.589], [6.221, 7.367, 24.547], [3.898, 3.82, 19.053], [5.154, 2.094, 18.908], [6.217, 3.87, 24.545], [2.263, 5.622, 24.176], [7.922, 2.225, 18.608], [1.01, 2.115, 22.589], [2.388, 0.384, 20.716], [9.12, 3.965, 19.226], [6.261, 5.617, 22.588], [7.654, 0.495, 20.633], [1.011, 5.616, 22.591], [10.368, 3.92, 20.929], [2.652, 2.04, 18.858], [3.409, 0.373, 24.595], [8.982, 2.114, 22.781], [8.856, 7.34, 17.135], [0.972, 7.366, 24.552], [0.967, 0.372, 24.546], [5.111, 0.316, 20.859], [6.508, 5.607, 20.488], [5.12, 7.456, 20.922], [10.099, 0.366, 23.071], [10.369, 2.208, 19.012], [5.065, 8.95, 16.91], [6.698, 5.912, 15.44], [4.295, 2.075, 15.479], [8.011, 9.151, 19.025], [5.388, 9.024, 18.837], [1.578, 1.498, 15.601], [5.071, 5.61, 19.117], [0.015, 9.158, 18.92], [9.244, 0.482, 17.092], [0.418, 4.278, 13.227], [5.48, 5.46, 13.883], [2.39, 7.286, 20.702], [5.62, 3.747, 13.939], [2.773, 9.098, 18.972], [8.459, 2.108, 16.562], [0.92, 2.951, 14.71], [9.155, 6.586, 14.506], [7.852, 5.673, 18.922], [2.76, 5.712, 16.467], [6.887, 1.79, 15.89], [8.42, 5.919, 16.142], [1.566, 7.024, 16.256], [7.672, 3.835, 20.647], [1.0, 9.591, 16.544]]}, "structure_after_r2SCAN": {"cell_angstrom": [10.5, 10.5, 30.0], "elements": "Si O O Si O O Si O O O O O O O O O O O Si Si O Si O O O O Si Si O O Si O O Si Si O Si O Si Si O O O O Si Si O O O O O O O Si Si O O O Si Si Si O O Si O O O Si O O O Si O Hf Hf O Hf O O O Hf O O Hf O O O O O O Hf Hf Hf O O O O Hf O Hf Hf O O Hf Hf O O Hf O Hf Hf O Hf O Hf O Hf O O O O O Hf O O Hf O O O Hf O O O O O O O O O O O Hf O Hf O Nb O Ba O O O O O O O Nb O O O Nb Nb O O Nb O Nb O O Ba", "tags": "1101100101110010011011110110010001000101000001111001001000110110100010101112221221122122211212112222111212211222211211112211221211212112212211121111111111111111111111111", "positions_angstrom": [[4.314, 9.83, 11.621], [3.451, 6.778, 9.86], [6.627, 9.704, 5.54], [9.908, 0.884, 11.336], [7.408, 6.193, 12.517], [6.718, 4.893, 7.734], [4.509, 2.993, 8.447], [5.892, 2.909, 9.279], [7.6, 8.615, 7.832], [0.67, 0.884, 12.407], [5.197, 5.799, 11.759], [7.414, 9.639, 10.238], [5.556, 5.339, 5.396], [1.045, 4.351, 6.057], [4.282, 9.861, 10.007], [8.348, 3.036, 8.397], [1.243, 9.675, 5.671], [7.384, 4.722, 10.34], [0.605, 5.44, 11.934], [0.204, 8.68, 6.447], [3.583, 8.412, 11.968], [7.452, 9.834, 11.846], [2.382, 2.678, 13.296], [1.386, 8.257, 10.409], [4.457, 6.346, 7.516], [10.223, 10.229, 10.254], [2.616, 7.423, 11.079], [7.862, 9.688, 6.617], [9.864, 2.401, 6.36], [0.616, 4.681, 10.478], [4.021, 10.445, 8.556], [7.293, 3.114, 5.949], [2.915, 6.08, 5.423], [0.745, 3.136, 10.011], [3.371, 5.82, 8.579], [4.822, 3.277, 6.867], [7.117, 3.914, 8.977], [8.466, 0.607, 12.066], [1.555, 5.878, 6.313], [6.638, 5.965, 11.061], [3.652, 4.265, 8.996], [3.831, 10.454, 5.436], [1.917, 5.953, 7.894], [3.85, 1.557, 8.646], [6.113, 4.17, 6.395], [2.146, 1.611, 12.131], [6.728, 7.179, 10.002], [9.949, 6.602, 11.994], [5.844, 9.957, 12.211], [1.891, 1.73, 6.289], [5.171, 9.845, 7.575], [2.016, 2.347, 10.688], [8.015, 0.734, 7.105], [0.844, 2.901, 6.794], [8.734, 7.074, 12.926], [9.223, 9.119, 5.939], [2.683, 10.059, 7.721], [0.941, 3.118, 8.407], [0.08, 8.782, 9.635], [7.737, 8.3, 9.4], [2.395, 0.167, 6.234], [2.002, 6.284, 12.034], [8.231, 8.606, 12.618], [8.362, 2.306, 6.926], [3.384, 0.543, 12.181], [4.749, 7.971, 5.517], [0.517, 7.113, 6.056], [4.431, 6.442, 5.902], [9.256, 7.84, 9.746], [0.293, 8.938, 8.054], [9.942, 2.304, 10.558], [5.069, 9.499, 5.976], [10.408, 7.818, 20.498], [6.515, 2.56, 20.008], [9.159, 0.768, 18.852], [3.769, 9.531, 22.366], [4.887, 7.783, 22.655], [6.252, 0.78, 24.127], [9.484, 2.679, 14.718], [3.768, 6.037, 22.366], [4.884, 0.782, 22.652], [7.68, 7.72, 20.313], [4.059, 10.858, 16.701], [7.55, 9.526, 23.756], [3.769, 2.534, 22.364], [10.303, 6.028, 18.593], [9.02, 6.029, 22.367], [6.296, 2.526, 22.169], [8.694, 0.776, 24.178], [5.178, 4.22, 20.504], [9.124, 7.843, 18.856], [2.302, 9.53, 23.76], [1.226, 6.018, 20.034], [3.445, 4.284, 24.179], [3.958, 4.513, 16.767], [6.1, 9.267, 15.155], [8.694, 4.274, 24.176], [4.884, 4.285, 22.652], [8.699, 7.778, 24.184], [7.547, 2.525, 23.753], [3.798, 0.856, 18.81], [3.787, 6.026, 14.483], [2.402, 4.34, 20.154], [2.299, 2.532, 23.755], [3.848, 7.682, 18.905], [1.003, 4.282, 24.128], [9.021, 9.526, 22.366], [1.344, 9.521, 20.073], [3.962, 7.693, 16.685], [10.138, 7.778, 22.658], [10.134, 4.277, 22.653], [1.05, 9.521, 22.175], [7.55, 6.027, 23.756], [10.415, 0.76, 20.491], [6.605, 9.529, 20.101], [3.451, 7.784, 24.186], [1.287, 2.56, 20.03], [2.522, 6.115, 18.244], [8.815, 4.455, 16.605], [1.507, 4.474, 15.692], [6.298, 9.524, 22.171], [6.257, 7.778, 24.129], [3.913, 4.218, 18.716], [5.162, 2.508, 18.522], [6.253, 4.281, 24.127], [2.299, 6.033, 23.758], [7.891, 2.566, 18.283], [1.046, 2.526, 22.171], [2.403, 0.815, 20.309], [9.165, 4.309, 18.8], [6.297, 6.028, 22.17], [7.67, 0.887, 20.279], [1.047, 6.026, 22.173], [10.388, 4.3, 20.512], [2.653, 2.479, 18.453], [3.445, 0.784, 24.177], [9.019, 2.525, 22.363], [8.992, 7.836, 16.762], [1.008, 7.777, 24.134], [1.004, 0.782, 24.128], [5.143, 0.681, 20.402], [6.514, 6.033, 20.056], [5.149, 7.85, 20.525], [10.135, 0.776, 22.653], [10.366, 2.611, 18.588], [5.009, 9.261, 16.501], [6.577, 6.274, 15.319], [4.189, 2.469, 15.297], [8.026, 9.568, 18.661], [5.473, 9.21, 18.385], [1.396, 1.613, 15.431], [5.067, 6.016, 18.718], [0.041, 9.543, 18.509], [9.115, 0.794, 16.759], [0.376, 4.373, 13.076], [5.455, 5.701, 13.741], [2.41, 7.675, 20.324], [5.683, 4.002, 13.827], [2.847, 9.497, 18.64], [8.327, 2.405, 16.222], [0.84, 3.119, 14.584], [9.062, 6.734, 14.453], [7.777, 6.151, 18.254], [2.668, 6.008, 16.147], [6.76, 2.03, 15.577], [8.232, 6.262, 16.175], [1.436, 7.241, 15.802], [7.686, 4.308, 20.163], [0.4, 9.633, 15.822]]}, "run_times": ["melt and quench of 2 cells with the learned potential PET-MAD, 64 runs (169 atoms): 2,236 to 5,344 s each on 4 vCPUs (AMD EPYC, Intel Xeon).", "r²SCAN relaxation, 127 runs (169 atoms): 127 to 1,087 s each on 16 vCPUs (AMD EPYC, Intel Xeon).", "HSE06 single point, 4 runs (169 atoms): 777 to 958 s each on 16 vCPUs (Intel Xeon)."]}